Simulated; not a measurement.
{"formula": "Ta2S3", "space_group": "P6_322", "property": "Raman spectrum", "method": {"name": "harmonic modes at Γ, from force constants by displacements in r²SCAN", "program": "The DFT code, with our own scripts for the modes and their symmetries", "known_error": "In our tests on 11 magnets with a gap, ten of them with a U, half of 62 measured Raman lines were met within 1.2%, and nine in ten within 3.8%."}, "notes": ["Only a few kinds of bond are examined in naming a mode's motion, so it may also stretch others.", "The lines' areas aren't calculated.", "Scattering by magnons is left out.", "The values leave out spin–orbit coupling.", "The remaining notes are on the crystal's structure and ground state.", "The magnetic orders were compared without spin–orbit coupling, which is strong on Ta, and can change which is lowest.", "r²SCAN can choose the wrong magnetic order, or give one to a crystal that really has none."], "caution": "The crystal's structure or ground state is in some doubt; see the notes after the results.", "structure": {"cell": {"a": 5.763, "c": 12.631}, "sites": [["Ta", "2a", 0, 0, 0], ["Ta", "2c", "1/3", "2/3", 0.25], ["Ta", "4f", "1/3", "2/3", 0.5024], ["S", "12i", -0.0014, 0.3316, 0.8754]], "relaxed_in": "r²SCAN", "starting_structure": "a guess, made by putting other elements into another crystal's structure, and relaxing or resizing it with learned potentials"}, "values": {"lines_allowed_by_symmetry": 23, "strongest_line_cm-1": null, "strongest_line_percent_of_area": null, "strongest_line_efficiency_1e-9_per_cm_per_sr": null, "total_efficiency_1e-9_per_cm_per_sr": null, "lines": [{"frequency_cm-1": 62, "symmetry": "E2", "kinetic_energy_and_motion": "Ta 78%, S 22%"}, {"frequency_cm-1": 107, "symmetry": "E2", "kinetic_energy_and_motion": "Ta 95%"}, {"frequency_cm-1": 125, "symmetry": "E1", "kinetic_energy_and_motion": "Ta 95%"}, {"frequency_cm-1": 139, "symmetry": "E2", "kinetic_energy_and_motion": "Ta 89%"}, {"frequency_cm-1": 142, "symmetry": "E1", "kinetic_energy_and_motion": "Ta 93%"}, {"frequency_cm-1": 151, "symmetry": "E1", "kinetic_energy_and_motion": "Ta 89%"}, {"frequency_cm-1": 153, "symmetry": "E2", "kinetic_energy_and_motion": "Ta 90%"}, {"frequency_cm-1": 163, "symmetry": "A1", "kinetic_energy_and_motion": "Ta 91%"}, {"frequency_cm-1": 274, "symmetry": "E1", "kinetic_energy_and_motion": "S 98%"}, {"frequency_cm-1": 275, "symmetry": "E2", "kinetic_energy_and_motion": "S 96%"}, {"frequency_cm-1": 298, "symmetry": "E2", "kinetic_energy_and_motion": "S 91%; stretches Ta–S"}, {"frequency_cm-1": 299, "symmetry": "E1", "kinetic_energy_and_motion": "S 93%; stretches Ta–S"}, {"frequency_cm-1": 326, "symmetry": "E2", "kinetic_energy_and_motion": "S 83%, Ta 17%; stretches Ta–S"}, {"frequency_cm-1": 328, "symmetry": "E1", "kinetic_energy_and_motion": "S 80%, Ta 20%; stretches Ta–S"}, {"frequency_cm-1": 330, "symmetry": "A1", "kinetic_energy_and_motion": "S 93%; stretches Ta–S"}, {"frequency_cm-1": 334, "symmetry": "E1", "kinetic_energy_and_motion": "S 94%"}, {"frequency_cm-1": 334, "symmetry": "E2", "kinetic_energy_and_motion": "S 93%"}, {"frequency_cm-1": 339, "symmetry": "A1", "kinetic_energy_and_motion": "S 100%"}, {"frequency_cm-1": 364, "symmetry": "E1", "kinetic_energy_and_motion": "S 92%; stretches Ta–S"}, {"frequency_cm-1": 369, "symmetry": "E2", "kinetic_energy_and_motion": "S 93%; stretches Ta–S"}, {"frequency_cm-1": 391, "symmetry": "E2", "kinetic_energy_and_motion": "S 96%; stretches Ta–S"}, {"frequency_cm-1": 394, "symmetry": "E1", "kinetic_energy_and_motion": "S 97%; stretches Ta–S"}, {"frequency_cm-1": 420, "symmetry": "A1", "kinetic_energy_and_motion": "S 98%; stretches Ta–S"}], "optical_modes_by_where_symmetry_allows_them": {"Raman": "4A1 + 10E2", "infrared": "5A2", "Raman and infrared": "9E1", "neither Raman nor infrared": "5B1 + 5B2"}}, "ground_state": {"method": "r²SCAN", "program": "dft", "energy_above_hull_meV_per_atom": 0, "magnetic_order": "antiferromagnetic"}, "notes_on_the_results": {"notes": ["No program here can calculate the response to a field of this crystal in r²SCAN.", "A separate calculation of its harmonic spectrum, by frozen waves, found no imaginary mode at its own wavevectors.", "The remaining notes are on the crystal's structure and ground state.", "Calculated moments can open a gap as narrow as this crystal's in one that is really a metal, as r²SCAN's do in TaSe₂, though a real gap may also be wider."]}, "run_times": {"this_property": ["r²SCAN finite-difference Γ-point phonons with their ground state (20 atoms, 147 k-points, spin-polarised): 6.8 min on 16 vCPUs (AMD EPYC)."]}}